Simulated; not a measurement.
{"formula": "Rb2LiBP2", "space_group": "C2/m", "property": "effective masses", "method": {"name": "r²SCAN+rVV10 without spin–orbit coupling or phonons, as the bare bands' conductivity masses, averaged over each edge's carriers at 300 K", "program": "The DFT code and BoltzTraP2 26.3.1", "known_error": "In our tests against HSE06 with spin–orbit coupling, r²SCAN's mean masses were 8% off for the electrons of 12 semiconductors and 13% off for the holes of nine, which were mostly too light."}, "notes": ["A carrier's mass is the harmonic mean over directions.", "The distance to the next band is the least at one k-point, among the states within 0.1 eV of the edge.", "Coordinates of k are in the reciprocal axes of the conventional cell.", "The remaining notes are on the crystal's structure and ground state.", "The gap in r²SCAN+rVV10 is typically 20 to 30% too narrow, by our tests."], "values": {"electron_mass_mₑ": 0.69, "electron_masses_by_direction_mₑ": {"at 9° from a": 0.41, "at 9° from the normal to the ab plane": 0.89, "along b": 1.3}, "electron_density_of_states_mass_mₑ": 1.5, "effective_density_of_conduction_states_at_300_K_per_cm3": 4.4e+19, "conduction_bottom_at": "zone-boundary point k = (0.5, 0.5, −0.5)", "distance_to_the_next_conduction_band_eV": 0.54, "hole_mass_mₑ": 1.1, "hole_masses_by_direction_mₑ": {"at 10° from c": 0.79, "along b": 0.86, "at 10° from the normal to the bc plane": 4.5}, "hole_density_of_states_mass_mₑ": 1.3, "effective_density_of_valence_states_at_300_K_per_cm3": 3.9e+19, "valence_top_at": "zone-boundary point k = (1, 0, 0)", "distance_to_the_next_valence_band_eV": 0.1}, "structure": {"cell": {"a": 12.043, "b": 5.008, "c": 11.839, "beta": 117.98}, "sites": [["Rb", "4i", 0.0854, 0, 0.3965], ["Rb", "4i", 0.3358, 0, 0.8243], ["Li", "4i", 0.3327, 0, 0.1218], ["B", "2a", 0, 0, 0], ["B", "2d", 0, 0.5, 0.5], ["P", "4i", 0.1009, 0, 0.9288], ["P", "4i", 0.3571, 0, 0.3556]], "relaxed_in": "r²SCAN+rVV10", "starting_structure": "a calculated one, made by putting other elements into a structure from the Materials Project or the Crystallography Open Database and relaxing it with the learned potential PET-OMat"}, "ground_state": {"method": "r²SCAN+rVV10", "program": "dft", "energy_above_hull_meV_per_atom": 42, "magnetic_order": "none"}, "run_times": {"this_property": ["r²SCAN+rVV10 single point with band energies, 5 runs (12 atoms, 40 k-points): from 7 s (bands at 57 k-points) to 19 s (bands at 268 k-points) on 16 vCPUs (Intel Xeon), summing to 64 s.", "BoltzTraP2, band interpolation and Boltzmann transport (12 atoms, 5 bands, 583 irreducible k-points): 6 s on 4 vCPUs (AMD EPYC).", "Together these used 17 vCPU-minutes."]}}